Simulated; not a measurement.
{"property": "capture of carriers at a defect's level", "host": "monoclinic ZrO₂", "formula": "ZrO2", "space_group": "P2_1/c", "defect": "C on a site of O", "symbol": "C_O", "level": "(+1/0)", "lies_on": "site 2 of O's 2 kinds (3 Zr at a mean 2.09 Å in the crystal)", "method": "Every value is calculated by DFT, and not measured, in our plane-wave PAW DFT code. Each is under its method's name: the screened hybrid HSE06; DD-r²SCAN, which is r²SCAN with a share of 1/ε∞ = 0.206 of unscreened exact exchange; the middle-range hybrid HISS; or plain r²SCAN, whose gap is too narrow. The cell has 144 sites, on r²SCAN's lattice, with one mean-value k-point and smooth cutoffs centred on 510 eV (HSE06 and HISS) and 540 eV (DD-r²SCAN and r²SCAN). Each charge's start came from a search of many sites, shapes and spins in r²SCAN and HSE06, on an earlier build. HSE06 relaxed those starts. To find two states that a downhill path joins, one charge's structure is then given the other charge and relaxed. Each method relaxed both states at those spins, and followed each along the line through the minima, with closed shells kept unpolarised. Lower electronic states were searched for at both minima's structures, and not at the other points. The points take a looser SCF tolerance than the default, which moved a test's energy by under 0.2 meV. Where the carrier leaves its orbital on the defect, the difference of the two curves is extended as a straight line. Levels have Kumagai and Oba's correction (Phys. Rev. B 89, 195205), and count from that method's own band edges. The ions beyond the cell are added, as a second vibration that a point charge displaces, to the relaxation energies, Huang–Rhys factors, light, barriers and cross-sections. Cross-sections follow Alkauskas, Yan and Van de Walle (Phys. Rev. B 90, 075202), on each method's anharmonic curves. All take HSE06's electron–phonon coupling with the bands within 26 meV of the edge, uncorrected for the cell's charge, and a point charge's Sommerfeld factor at HSE06's harmonic mean mass. That analysis is by our own code. There is no spin–orbit coupling, dispersion term, vibrational entropy or narrowing of the gap by vibrations.", "lab_check": {"result": "This kind missed most of the marks that were set before it was compared with measurements. Only its levels passed. The figures are HSE06's, mostly for Si, Ge and GaN, and no gate oxide or silicon nitride was checked.", "levels": "Passed in HSE06 and DD-r²SCAN, and missed in the other two. 55 of 57 were found, and missed by 0.13 eV on average (10% of the gap), and by up to 0.67. DD-r²SCAN's missed by 0.13, HISS's by 0.18 and r²SCAN's by 0.28. Differences within a host missed by 0.14 eV, which is 90% of their mean size, though those over 0.2 eV had the right sign in 93% of pairs. The only three in oxides (Ga₂O₃ and ZnO) were all about 0.4 eV too shallow (34 to 71% of their depth). HSE06's gaps of GaN and AlN are 8% too narrow, and the other hybrids' 5 to 16% too wide. Oxides' gaps may be further off.", "relaxation_energies": "Missed. 20 were too large by 0.17 eV on average (53% of the measured mean), as an offset and not a factor, and the other hybrids' were larger still. In GaN about 0.07 eV of that comes from how the measured ones are defined. Changes within a host were good to 28%, and those over 0.1 eV had the right sign in 96% of pairs. Ten phonon energies were 37% too low, largely as they leave out the ions beyond the cell.", "light": "Missed. All 16 energies were too low, by 0.45 eV on average (17%; DD-r²SCAN's missed by 12% and HISS's by 11%) and by up to 1.3 in ZnO, though changes over 0.2 eV within a host all had the right sign. Ten widths in GaN were within 11% on average, but their order was unreliable.", "cross_sections": "Missed badly. 30 of 44 got a value. The 16 that release under three times their relaxation energy were off by a median factor of 10, and by up to 10⁵. The other 14 were off by a median factor of about 6,000, and by up to 10¹⁰ or more, nearly all too low, as were all 7 at attractive centres.", "barriers": "Missed. The cross-sections' own had a value for only 11, which missed by 0.02 eV on average, or as much as their size. Of the 16 classical barriers on the curves, 8 were under 0.1 eV, and the rest were 0.12 to 2.3 eV. So a high barrier or a small cross-section here doesn't show that the real capture is slow."}, "known_error": "A random sample, of 69 levels of 25 defects, was repeated in HSE06 in a cell about twice as large, at one k-point. In gaps over 2 eV the levels moved by 0.3% of the gap on average, the relaxation energies by 1.5% of their mean and the barriers by 5% of theirs. In narrower gaps those were 1.3%, 7% and 27%, the last mostly in a few cases. Cross-sections typically moved under twofold, but at worst by over 10⁵ (in Ge). By the later, fuller set of those repeats, about one in nine distances between the minima, and one in seven Huang–Rhys factors, moved by 10% or more. Searching 26 crossings in all coordinates changed their barriers by about 20% of their mean, and lowered 5 by over 0.1 eV. In a small cell, VASP's HSE06 repeated 172 sums of the two relaxation energies to 0.3% of their mean in the wider gaps, and to 0.5% in the narrower. In one more it ended in another electronic state, and was 55% higher. A barrier that rests on an extended curve is rough. Searching 61 defects again, with three times the random moves, found a lower state at 7 of their 183 stable charges (4%).", "definitions": "Q is the mass-weighted distance along the straight line from the higher charge's minimum (x = 0) to the lower's (x = 1). A charge's relaxation energy is its energy at the other's structure above its own minimum. Its phonon energy is from the cell's curvature along Q about that minimum, and its Huang–Rhys factor counts the phonons in its relaxation. A barrier on the curves is the least classical energy at which the two states meet, with the carrier at its band's edge. Tunnelling or a crossing off the line can make a real activation energy far lower, and a repulsive centre's field adds to it. Marcus's is (released − λ)²/4λ, for the mean relaxation energy λ, where the two are within twofold. A capture is inverted if it releases more than the final charge's relaxation energy. Light's energies are vertical ones, between the level and that band's edge. They're given where they lie in the gap and both charges keep the carrier on the defect, and don't show that it glows. A width is at half height, for a Gaussian. It takes one vibration along the line for all those in the cell, and so is narrower than they would give wherever soft and stiff ones both take part. A cross-section is for direct capture by many phonons alone, into one final structure, and is the coefficient over √(3kT/m), with the density-of-states mass. It leaves out capture through excited or hydrogen-like states, other vibrations, Auger capture and light, so a real one can be far larger. The carrier is taken to be in its band, though many oxides trap holes by themselves. A host's atom between the sites, with an empty site beside it, has sometimes just swung aside by about 1 Å, with its bonds whole. A small v is a vacancy.", "notes_with_values_in_HSE06_unless_they_name_another_method": ["In this host HSE06 traps a hole with no defect, about 0.18 eV from its band's edge. So a defect binds one only by as much as its level is deeper than that.", "Some of these results are doubtful; see the notes after them."], "band_gap_eV": {"HSE06": 5.29, "DD-r²SCAN": 6.01, "HISS": 6.14, "r²SCAN": 4.15}, "level_above_valence_band_eV": {"HSE06": 3.49, "DD-r²SCAN": 3.94, "HISS": 4.16, "r²SCAN": 2.74}, "distance_between_the_minima_u½Å": {"HSE06": 1.93, "DD-r²SCAN": 1.89, "HISS": 1.87, "r²SCAN": 1.87}, "longest_move_of_an_atom_Å": {"HSE06": 0.12, "DD-r²SCAN": 0.11, "HISS": 0.12, "r²SCAN": 0.11}, "part_of_each_relaxation_energy_from_ions_beyond_the_cell_eV": 0.27, "states": [{"charge": 1, "net_spin_μB": 1, "structure_in_HSE06": "One C lies 0.90 Å from a 3-fold site of O, with 1 O at 1.38 Å and 3 Zr at 2.28 to 2.50 Å.", "relaxation_energy_eV": {"HSE06": 1.07, "DD-r²SCAN": 1.1, "HISS": 1.15, "r²SCAN": 1.01}, "phonon_energy_meV": {"HSE06": 43, "DD-r²SCAN": 44, "HISS": 46, "r²SCAN": 42}, "Huang_Rhys_factor": {"HSE06": 22.0, "DD-r²SCAN": 22.0, "HISS": 22.0, "r²SCAN": 21.0}}, {"charge": 0, "net_spin_μB": 0, "structure_in_HSE06": "One C lies 0.83 Å from a 3-fold site of O, with 1 O at 1.48 Å and 3 Zr at 2.16 to 2.36 Å.", "relaxation_energy_eV": {"HSE06": 1.01, "DD-r²SCAN": 1.05, "HISS": 1.1, "r²SCAN": 0.95}, "phonon_energy_meV": {"HSE06": 42, "DD-r²SCAN": 44, "HISS": 45, "r²SCAN": 41}, "Huang_Rhys_factor": {"HSE06": 21.0, "DD-r²SCAN": 21.0, "HISS": 21.0, "r²SCAN": 19.0}}], "electron_capture": {"reaction": "C_O(+1) + e⁻ → C_O(0)", "centre": "attractive", "energy_released_eV": {"HSE06": 1.8, "DD-r²SCAN": 2.07, "HISS": 1.98, "r²SCAN": 1.41}, "barrier_on_the_curves_eV": {"r²SCAN": 0.07}, "Marcus's_barrier_eV": {"HSE06": 0.14, "DD-r²SCAN": 0.23, "HISS": 0.16, "r²SCAN": 0.05}, "emitted_light_eV": {"HSE06": 0.79, "DD-r²SCAN": 1.03, "HISS": 0.88, "r²SCAN": 0.46}, "its_width_at_0_K_eV": {"HSE06": 0.53, "DD-r²SCAN": 0.55, "HISS": 0.56}, "absorbed_light_that_frees_the_carrier_eV": {"HSE06": 2.87, "DD-r²SCAN": 3.17, "HISS": 3.12, "r²SCAN": 2.42}, "doubts_on_the_cross_section": "The coupling along the line is very weak, as it is where symmetry forbids it, so other vibrations, or a band just past the edge, may carry the capture. With the coupling at C_O(+1) instead, HSE06 gives 1.6e-18 cm². An attractive centre often captures much faster through its hydrogen-like states.", "direct_multiphonon_cross_section_at_300_K_cm²": {"HSE06": 2.5e-17, "DD-r²SCAN": 2.7e-18, "HISS": 1.5e-17, "r²SCAN": 2.8e-16}, "its_range_among_the_hybrids_in_decades": 1.0, "in_HSE06": {"coupling_eV_per_u½Å": 0.0029, "coupling_taken_at": "C_O(0)", "Sommerfeld_factor_at_300_K": 9.7, "coefficient_at_300_K_cm³_per_s": 1.7e-10, "cross_section_cm²": {"150 K": 2.6e-17, "450 K": 3.3e-17}, "its_activation_energy_near_300_K_eV": 0.01}}, "hole_capture": {"reaction": "C_O(0) + h⁺ → C_O(+1)", "centre": "neutral", "energy_released_eV": {"HSE06": 3.49, "DD-r²SCAN": 3.94, "HISS": 4.16, "r²SCAN": 2.74}, "Marcus's_barrier_eV": {"HSE06": 1.44, "DD-r²SCAN": 1.91, "HISS": 2.06, "r²SCAN": 0.8}, "emitted_light_eV": {"HSE06": 2.42, "DD-r²SCAN": 2.84, "HISS": 3.01, "r²SCAN": 1.74}, "its_width_at_0_K_eV": {"HSE06": 0.57, "DD-r²SCAN": 0.58, "HISS": 0.59, "r²SCAN": 0.55}, "absorbed_light_that_frees_the_carrier_eV": {"HSE06": 4.5, "DD-r²SCAN": 4.98, "HISS": 5.25, "r²SCAN": 3.69}, "doubts_on_the_cross_section": "In HSE06 the capture releases over three times its relaxation energy, where one vibration gives far too little, and other routes usually take over.", "direct_multiphonon_cross_section_at_300_K_cm²": {"HSE06": "under 1e-24", "DD-r²SCAN": "under 1e-24", "HISS": "under 1e-24", "r²SCAN": 9.3e-23}, "in_HSE06": {"coupling_eV_per_u½Å": 0.0047, "coupling_taken_at": "C_O(+1)", "Sommerfeld_factor_at_300_K": 1.0}}, "agreement_between_methods": {"the_level_lies": {"in the gap's upper half": "HSE06, DD-r²SCAN, HISS and r²SCAN"}, "the_lower_barrier_on_the_curves_is": {"the electron's": "HSE06, DD-r²SCAN, HISS and r²SCAN"}, "the_electron's_capture_is": {"inverted": "HSE06, DD-r²SCAN, HISS and r²SCAN"}, "the_hole's_capture_is": {"inverted": "HSE06, DD-r²SCAN, HISS and r²SCAN"}, "range_of_λ_among_the_hybrids_as_percent_of_its_mean": 8}, "atoms_in_HSE06": {"orbital_that_takes_the_carrier": "By Löwdin's projections at x = 0.5 and one k-point, which can make like atoms differ, it has 47% on C1 (mostly p), 14% on Zr3 (mostly d), 9% on O1 (mostly p) and 8% on Zr2 (mostly d), and 1% on the half of the atoms that is furthest from the defect.", "bonds_and_near_distances_that_change_most_Å_from_+1_to_0": ["Zr3–C1 2.503 → 2.361", "Zr2–O7 2.258 → 2.393", "Zr2–C1 2.285 → 2.158", "O1–C1 1.378 → 1.484", "Zr4–O1 2.318 → 2.216", "Zr2–O6 2.245 → 2.339"], "columns": "atom | place at x = 0, in Å from the defect's middle | move to x = 1, in Å | moments at x = 0 and 1, in μB | Bader charges likewise", "nearest_atoms": ["C1 | 0.00 0.00 0.00 | 0.01 0.03 -0.09 | 0.49 0.00 | -0.46 -0.92", "O1 | 0.43 -1.24 0.43 | 0.00 -0.09 -0.07 | 0.14 0.00 | -1.28 -1.24", "Zr1 | 2.24 -0.37 -0.28 | -0.06 0.03 0.03 | 0.03 0.00 | 2.59 2.58", "Zr2 | -0.87 2.09 0.28 | 0.07 -0.09 -0.02 | 0.04 0.00 | 2.63 2.54", "Zr3 | -0.42 -0.06 -2.47 | 0.00 -0.01 0.06 | 0.12 0.00 | 2.65 2.59", "O2 | -1.59 -1.63 -1.26 | -0.04 -0.03 -0.01 | 0.02 0.00 | -1.37 -1.37", "O3 | -1.91 1.13 -1.46 | -0.10 0.01 -0.02 | 0.03 0.00 | -1.39 -1.40", "O4 | -0.14 1.58 2.21 | -0.03 0.05 0.06 | 0.04 0.00 | -1.32 -1.33", "O5 | 1.32 -1.10 -2.11 | 0.04 0.03 -0.04 | 0.01 0.00 | -1.35 -1.35", "Zr4 | -0.97 -3.06 0.18 | 0.02 0.02 -0.01 | 0.02 0.00 | 2.71 2.71", "O6 | -1.54 3.65 -1.19 | 0.02 0.01 -0.03 | 0.00 0.00 | -1.39 -1.39"]}, "curves_in_HSE06": {"columns": "x | Q in u½Å | the cell's energy in eV above its own minimum, of C_O(+1) | of C_O(0). Brackets mark a point that the curve leaves out, as one charge's electrons are changing their state there or before it, and a dash one that wasn't obtained.", "points": ["-1.79 | -3.45 | 2.592 | –", "-1.32 | -2.53 | 1.400 | (3.505)", "-0.86 | -1.66 | 0.601 | 2.430", "-0.42 | -0.81 | 0.141 | 1.457", "0.00 | 0.00 | 0.000 | 0.741", "0.25 | 0.48 | 0.050 | 0.422", "0.50 | 0.96 | 0.200 | 0.189", "0.75 | 1.45 | 0.449 | 0.048", "1.00 | 1.93 | 0.798 | 0.000", "1.43 | 2.75 | 1.627 | 0.145", "1.87 | 3.61 | 2.782 | 0.607", "2.31 | 4.46 | 4.241 | 1.407", "2.77 | 5.35 | (6.015) | 2.608"]}, "host_crystal": {"primitive_cell_Å": ["5.1534 0.0000 -0.0098", "0.0000 5.2249 0.0000", "-0.8617 0.0000 5.2606"], "supercell_matrix": [[-1, -2, -1], [1, -2, 1], [-2, 1, 1]], "nearest_image_Å": 12.5, "means_over_directions_in_r²SCAN": {"optical_permittivity": 4.86, "static_permittivity": 20.1, "mean_longitudinal_optical_phonon_meV": 87}, "masses_of_one_band_and_valley_in_HSE06": {"electron": {"density_of_states": 3.1, "harmonic_mean": 1.4}, "hole": {"density_of_states": 3.3, "harmonic_mean": 2.6}}}, "notes_on_the_results": {"notes_with_values_in_HSE06_unless_they_name_another_method": ["C_O(+1) is never the lowest charge (a negative U), by at least 0.04 eV: +3 and -2 are equal at 2.99 eV from the valence band's edge, though their lowest states and its own aren't all on one kind of site.", "This C_O(0) lies 0.45 eV above the lowest that was found at that charge, which lies on site 1 of O's 2 kinds (4 Zr at a mean 2.21 Å in the crystal). The level between the two charges' lowest states, which needs a change of site, is at 3.04 eV from the valence band's edge.", "C_O(0) is never the lowest charge (a negative U), by at least 0.09 eV: +3 and -2 are equal at 2.99 eV from the valence band's edge, though their lowest states and its own aren't all on one kind of site."]}, "run_times": ["HSE06 relaxation and search for lower electronic states in our DFT code, 4 runs (144 atoms): 23 to 37 s each on one H100.", "HSE06 in our DFT code: both charges' relaxations, the points of both curves, and the searches for lower electronic states (144 atoms): 206 s on one H100.", "HSE06 relaxation of the perfect supercell, and band edges in the primitive cell, in our DFT code (144 atoms): 16 s on one H200.", "HSE06 electron–phonon couplings with the band edges in our DFT code (144 atoms): 134 s on one H100.", "DD-r²SCAN in our DFT code: both charges' relaxations, the points of both curves, and the searches for lower electronic states (144 atoms): 223 s on one H100.", "DD-r²SCAN relaxation of the perfect supercell, and band edges in the primitive cell, in our DFT code (144 atoms): 24 s on one H200.", "HISS in our DFT code: both charges' relaxations, the points of both curves, and the searches for lower electronic states (144 atoms): 239 s on one H100.", "HISS relaxation of the perfect supercell, and band edges in the primitive cell, in our DFT code (144 atoms): 33 s on one H200.", "r²SCAN in our DFT code: both charges' relaxations, the points of both curves, and the searches for lower electronic states (144 atoms): 881 s on 32 vCPUs (AMD EPYC 9755).", "r²SCAN relaxation of the perfect supercell, and band edges in the primitive cell, in our DFT code (144 atoms): 12 s on 32 vCPUs (AMD EPYC)."]}